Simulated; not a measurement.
{"film": "Ru", "face": "Ru(0001)", "precursor": "[RuCl2(CO)3]2", "co_reactants": ["B2H6"], "about": "A calculated cycle of thermal atomic layer deposition (ALD), in growth on one face of the film itself, so it says nothing of nucleation on another material. Its values are calculated, and use a measurement only where they say so. The precursor and the process may never have been tried, and volatility wasn't calculated. * marks an adsorbed species, (g) a gas and (s) a solid. Formulas show which atoms are joined, and no multiple bonds.", "caveat": "In rev-vdW-DF2's tests of this slab with Cl, CO and an adatom, a finer k-mesh than the energies' moved an energy of adsorption by up to 0.01 eV (0.5%), a wider cell (where the site was the same) by 0.01 eV (0.6%), and more held layers by 0.07 eV (3.3%), where the percentages are of those energies' mean size.", "series": ["Thermal ALD on Ru(0001) with B2H6, in which the metal's precursor changes", "Thermal ALD on Ru(0001) from [RuCl2(CO)3]2, in which the co-reactant changes", "Thermal ALD from [RuCl2(CO)3]2 and B2H6, in which the film or its face changes"], "conditions": "[RuCl2(CO)3]2 at 10 Pa for 2 s, then B2H6 at 100 Pa for 10 s, each followed by 5 s in vacuum. Single RuCl2(CO)3 units are in equilibrium with larger molecules, which are taken to land as such units with no barrier. Single BH3 units are in equilibrium with larger molecules, which are taken to land as such units with no barrier.", "method": {"slab": "The slab was cut from the crystal at rev-vdW-DF2's lattice (a = 2.711, c = 4.276 Å), and is 6.4 Å thick, with its lowest 50% of atoms held.", "dft": "Plane-wave PAW DFT in our DFT code. Each adsorbed fragment and each step was calculated alone on a slab about 11 to 14 Å wide. Learned potentials proposed poses and paths, and rev-vdW-DF2 gave the structures and the adsorbates' harmonic vibrations. r²SCAN+rVV10, optB88-vdW and RPBE are single points on those. optB88-vdW is close kin to rev-vdW-DF2, so their agreement shows little. RPBE has no dispersion, and can leave a molecule unbound on those structures, which acts as a false barrier to its landing, so its kinetics means little for bulky precursors.", "network": "The steps were listed by rule: the loss of each ligand, the scissions of small fragments, chosen transfers of H and of ligands, and the ways to volatile products. A step outside that list may be faster. A metal complex or silane that any of our cycles doses is taken only in the pose in which it lands, even where a step makes it on the face. Some have a form that is lower by 0.2 to about 2 eV, so such a step can be far too slow. No step here joins C* to C2*, which can matter. ", "rates": "Harmonic transition-state theory, on the adsorbates' own modes less a saddle's lowest, with those under 50 cm⁻¹ raised to that, and ideal gases with their full entropy. There's no tunnelling, and equivalent paths count once. Diffusion and a molecule's landing in its adsorbed state are assumed to have no barrier. An atom joins or leaves a solid, with no barrier, as a bare adatom. On a flat face a lone one usually lies well above the solid, so the last ligand may leave more easily at a real step or island. A metal atom can also do so with one of the face's O, as at a kink, and in a further run with one halogen. Either can give etching, which may or may not be real. Where DFT's layers of a compound film's own elements, or of Al or Zn, gather into islands, atoms also pass straight between those and the solids, which can speed etching as well as growth, though a step's values are a lone adatom's. Other atoms first have to leave theirs.", "simulation": "Our own mean-field rate equations, with 15 sites a nm² and nothing fitted to measurements, ran from the clean face for up to 100 cycles. Residues can go on building up for thousands, so even a growth that isn't marked as still changing may later fall, or stop. By-products never return, one with a metal, Si or B but no C or H leaves no faster than its vapour pressure in that functional allows (where it isn't also a reactant, and the calculated solids and 100 Pa of O2 can make it up; RPBE's is often many powers of ten above the others', and can give false etching), and the face keeps its structure. In a cycle, residues stay on top and block the face, and a solid that their chemical potentials favour is only noted. The precursor was also run by itself, on the steps that all its cycles on this face share, and once more with its metal's carbides, nitrides, oxides and phosphides free to grow and one atomic layer of the film within reach. Any carbon of its own can also become graphite, with no barrier, in a third such run, and in no other. In those three its own O, and its N except on a nitride, are crowded as its other fragments are. No other solid has a surface of its own, so the model can miss the growth of an oxide that ends a real window. The cycles ended sooner only where they repeated exactly, or were very slow to integrate. Any others are marked as still changing if their deposit varied by over 5% plus 0.005 atoms a nm² in the last 30, unless they swing. A swing's mean can depend on the time steps. Si or B that nothing takes up stays adsorbed, so its dose limits itself by assumption. Bare foreign adatoms that are under 1e-20 a site name no solid, unless the face also holds islands of them, or bare carbon chains. A gas whose solids weren't calculated is assumed to have another halide's vapour pressure: RuCl3 takes RuI3's. In rev-vdW-DF2 at 300 °C, 37 pairs of one metal's like chlorides, bromides and iodides, of which at least one was under 100 Pa, differed by a mean 0.8 powers of ten (6% of the free energy of vaporisation), and Mo's and Rh's fluorides by up to 4.", "crowding": "A fragment's binding weakens as in DFT's layers of it, or of one with the same two or more atoms other than H, and steeply beyond the densest, which a small cell can make too sharp for a large ligand. Any other, and NH3, is raised by the layer's spreading pressure times its van der Waals footprint, and if it's volatile by at most its binding. Any attraction in DFT's layers is left out, unless single atoms gather into islands. A gas with a calculated vapour pressure counts as volatile above 1e-4 Pa, a sharp switch that can itself start or stop the growth. Only this cycle's own layers lend their curves, so another cycle on this face may crowd the same fragment differently. A molecule that may lie on top of the layer takes almost no room, so one that evaporates slowly can pile up past a layer. A metal complex's saddle is raised as its reactants are, and any other by the mean of its two sides. There are no hydrogen bonds between unlike species, so NH3 and H2O are hindered too much. In 5678 of our rev-vdW-DF2 calculations of a fragment or a saddle in a layer of another, made after this rule was chosen, the mean rise was 0.52 eV, and 0.80 eV by this rule, whose mean error was 0.50 eV (77% of the rises' mean size). 40% of those layers were of O, CO, Cl or F, and 75% on pure metals. A full layer can jam, since a step's products need their whole size in it, which can give a false lack of growth. Growth can be very sensitive to those sizes: making one residue 7% smaller cut one cycle's a hundredfold, and giving fragments that differ only in H their own sizes, in place of one, moved some onsets by over 200 K, in several functionals alike. The model also assumes that H crowds only H, that bare metal atoms crowd only each other, that a co-reactant's own O, N, halogen, Si, B, Al or Zn species crowd only each other (but for O beside a halide or oxide precursor), and that all the rest crowd each other. In DFT's layers those groups do crowd each other. The assumption stands in for a real layer's defects and for reactions on top of it, so the groups' amounts can add up to more than a real face holds. One further run has a single group. B with one or two H or halogens and no layer of its own is assumed to be crowded as B is, since by its footprint a full layer of B could never leave."}, "checks_against_measurements": ["This model missed our pass mark against published processes (70% of each outcome right, and temperatures within 50 K, better than guessing their median and 75% in order). So did an earlier version, whose cases guided its changes. It ran at its own doses, on flat faces, and is fitted to no case, but wasn't built blind to any. Growth counted, self-limited or not, at any temperature that the paper tried, unless one foreign solid stayed favoured. The figures are rev-vdW-DF2's. Its new cases are too few for a pass. Of 6 processes that grew the metal, it grew it in 3, but all of those are just old cases with one more dose. In 6 that grew an oxide or a nitride, it grew no metal, but nothing else either. For 7 precursors, its temperatures of decomposition were a mean 219 K from the published ones (42% of the absolute temperature; +162 K with its sign), or 120 K (23%; +40 K) if their carbon can become graphite, against 85 K for guessing their median. Many of the published ones are only upper bounds, and one is disputed. On the old cases, which are no test of the changes, it grew the metal in 19 of the 24 that did (RPBE in 4, and rev-vdW-DF2 in 2 if every adsorbate crowds every other), and wrongly in 3 of the 11 that didn't. It was off by 78 K (16%; +58 K) in 18 lowest reported temperatures of growth, against 47 K for guessing, and by 267 K (50%; +255 K) in 8 of decomposition, or 126 K (24%; +37 K) with graphite, against 86 K. Temperatures outside 50 to 650 °C count as those ends, and without graphite 9 of the 15 precursors didn't decompose below 650 °C. Most of the processes that grew the metal burn the ligands of Ru, Rh or Ir, and none confirms the model's growth from a chloride, or of a silicide or an aluminide.", "Against the tabulated enthalpies of 26 whole reactions of 12 precursors (halides, carbonyls and RuO₄), for each molecule of precursor, the mean absolute error was 1.57 eV (47% of the mean size) in rev-vdW-DF2, 1.59 (47%) in r²SCAN+rVV10, 1.94 (57%) in optB88-vdW and 1.76 (52%) in RPBE. Every one was too far uphill in every method, so the methods' spread doesn't show this error. VASP repeated three of them in all but RPBE, and was a further 0.05 to 0.36 eV uphill (2% to 13% of the error). In rev-vdW-DF2, 93 differences between them of over 0.3 eV (5.1 on average) were 15% off, and 95% had the right sign. So rev-vdW-DF2 missed our pass mark (0.5 eV and 15%). For 3 that burn two precursors' ligands, the mean absolute error was 5.53 eV (8.9% of the mean size) in rev-vdW-DF2, 4.46 (7.1%) in r²SCAN+rVV10, 5.67 (9.1%) in optB88-vdW and 4.88 (7.8%) in RPBE. So rev-vdW-DF2 missed our pass mark (the same).", "Against 15 barriers of small molecules on Ru, Rh, Ir and NiAl, derived from measurements (three are those of functionals that match molecular beams, one of them RPBE), the mean absolute error was 0.41 eV (46% of the mean size) in rev-vdW-DF2, 0.50 (55%) in r²SCAN+rVV10, 0.35 (39%) in optB88-vdW and 0.16 (18%) in RPBE. On average rev-vdW-DF2 put the 7 from the gas 0.56 eV (77%) too low, the 5 splittings on the surface 0.29 eV (31%) too low and the 3 recombinations 0.28 eV (22%) too high. In rev-vdW-DF2, 29 differences between them of over 0.2 eV (0.87 on average) were 58% off, and 86% had the right sign. So rev-vdW-DF2 missed our pass mark (0.2 eV and 25%, with differences under 50% off and 85% right in sign). RPBE met it. Trends between faces are barely tested. No measured case had a halogen, a precursor or a large ligand, or was on Mo or a silicide.", "Against 9 binding energies of H, O and small molecules on Ru, Rh and Ir, derived from measurements, the mean absolute error was 0.33 eV (29% of the mean size) in rev-vdW-DF2, 0.49 (43%) in r²SCAN+rVV10, 0.33 (29%) in optB88-vdW and 0.29 (25%) in RPBE. In rev-vdW-DF2, all of them were too strong. RPBE's error is mostly that of NH₃ and two alkanes, which it binds too weakly or not at all. In rev-vdW-DF2, 7 differences between them of over 0.2 eV (0.61 on average) were 25% off, and 100% had the right sign. So rev-vdW-DF2 missed our pass mark (0.2 eV and 25%, with differences under 50% off and 85% right in sign). Trends between faces are barely tested. No measured case had a halogen, a precursor or a large ligand, or was on Mo or a compound."], "this_network": {"fragments": 59, "steps": {"with a saddle": 83, "with no saddle on their lowest proposed path": 5, "with an estimated top": 7, "dropped, since a fragment of theirs falls apart by itself": 1}, "layers": 13}, "how_steps_are_given": "Each functional's list is the reaction energy and the barrier (electronic, in eV), and log10 of the rate constant per second at 200, 300 and 400 °C. All are for the bare face, and count from reactants that lie apart, so crowding changes them. A rate is the constant times each reactant's coverage, and a landing's is for one site at its dose's pressure. The bonds and the prefactor are rev-vdW-DF2's, and the prefactor goes with the electronic barrier at 300 °C. The lists of fastest steps rank only scissions, chosen transfers and desorption, and not additions or most other reverse steps, which may be faster.", "cycle": {"simulation": "rev-vdW-DF2's at 75 °C", "outcome": "self-limited growth, with solid Ru2B3 favoured", "its last cycle's balance for each Ru atom, to two figures, without traces but with side reactions, which an endless supply of gas can make huge": "0.5 [RuCl2(CO)3]2(g) + 0.27 B2H6(g) + 0.14 BH3(g) → Ru(s) + 0.67 BCl3(g) + 3 CO(g) + H2(g)", "route": "One closed route along that cycle's net flows, for one unit of Ru. Others run beside it, so its net reaction needn't be the balance.", "net": {"reaction": "1/2 [RuCl2(CO)3]2(g) + 1/3 B2H6(g) → Ru(s) + 2/3 BCl3(g) + 3 CO(g) + H2(g)", "electronic energy, and free energy at 200, 300 and 400 °C with each gas at 1 bar, in eV": {"rev-vdW-DF2": [2.24, -0.66, -1.19, -1.72], "r²SCAN+rVV10": [2.59, -0.31, -0.84, -1.37], "optB88-vdW": [2.29, -0.6, -1.14, -1.66], "RPBE": [1.86, -1.03, -1.57, -2.09]}, "agreement": "The functionals agree on the sign at 300 °C, where they differ by up to 0.73 eV, or 62% of its mean size.", "by_other_methods": {"about": "Enthalpy at 298 K, partly from measurement. The gases and the solid's free atoms are in each method, in Gaussians, with rev-vdW-DF2's vibrations. The atoms condense by their elements' measured enthalpies of sublimation (CRC Handbook, 2000), and a compound forms from its elements in rev-vdW-DF2. It has no spin–orbit coupling, whose lowering of a heavy atom would put deposition further downhill. No rate or simulation uses it. Against the tabulated enthalpies of 12 reductions of gaseous halides and oxides by H₂, the mean absolute error was 0.46 eV (20% of the mean size) in ωB97M-V, 0.55 (23%) in ωB97M(2) and 0.35 (15%) in CCSD(T). So ωB97M-V missed our pass mark (0.5 eV and 15%). On the 26 reactions by which the slabs' methods were checked, the mean absolute error was 0.72 eV (21% of the mean size) in ωB97M-V, 0.85 (25%) in ωB97M(2) and 0.32 (9.4%) in CCSD(T). On the 3 that burn ligands, the mean absolute error was 1.68 eV (2.7% of the mean size) in ωB97M-V, 1.68 (2.7%) in ωB97M(2) and 0.32 (2.1%) in CCSD(T) (on the 1 that gave a value). No scored case had Rh or Ir.", "enthalpy_at_25_°C_eV": {"CCSD(T)": 1.14, "ωB97M-V": 0.8, "ωB97M(2)": 1.57}}}, "doses": [{"dose": "[RuCl2(CO)3]2", "sum": "1/2 [RuCl2(CO)3]2(g) + 2/3 BCl* → Ru(s) + 2/3 BCl2* + 3 CO(g) + 4/3 Cl*", "steps": [{"step": "[RuCl2(CO)3]2(g) → 2 RuCl2(CO)3*", "times": "1/2", "rev-vdW-DF2": [-7.79, 0.0, 3.6, 3.4, 2.5], "r²SCAN+rVV10": [-8.65, 0.0, 3.6, 3.5, 3.3], "optB88-vdW": [-7.53, 0.0, 3.6, 3.5, 2.9], "RPBE": [-4.23, 0.0, 0.7, -1.3, -2.7]}, {"step": "RuCl2(CO)3* → RuCl2(CO)2* + CO*", "note": "In DFT further bonds parted beyond its top.", "rev-vdW-DF2": [-0.64, 0.2, 10.5, 10.9, 11.1], "r²SCAN+rVV10": [-0.75, 0.15, 11.0, 11.3, 11.5], "optB88-vdW": [-0.64, 0.2, 10.5, 10.9, 11.1], "RPBE": [-0.65, 0.19, 10.6, 11.0, 11.2], "bonds_at_the_saddle": "Ru–C 3.13 Å", "log10_prefactor": 12.7}, {"step": "RuCl2(CO)2* → RuCl2(CO)* + CO*", "rev-vdW-DF2": [0.32, 0.51, 8.2, 9.2, 9.8], "r²SCAN+rVV10": [0.33, 0.54, 7.9, 8.9, 9.6], "optB88-vdW": [0.36, 0.52, 8.2, 9.1, 9.8], "RPBE": [0.26, 0.52, 8.1, 9.1, 9.7], "bonds_at_the_saddle": "Ru–C 3.18 Å", "log10_prefactor": 13.7}, {"step": "RuCl2(CO)* → RuCl2* + CO*", "rev-vdW-DF2": [-0.4, 0.15, 11.1, 11.4, 11.7], "r²SCAN+rVV10": [-0.45, 0.12, 11.4, 11.7, 11.9], "optB88-vdW": [-0.48, 0.1, 11.7, 11.9, 12.1], "RPBE": [-0.68, 0.0, 12.7, 12.7, 12.8], "bonds_at_the_saddle": "Ru–C 2.41 Å", "log10_prefactor": 12.7}, {"step": "RuCl2* → RuCl* + Cl*", "rev-vdW-DF2": [-0.32, 0.3, 9.5, 10.0, 10.4], "r²SCAN+rVV10": [-0.29, 0.32, 9.3, 9.9, 10.3], "optB88-vdW": [-0.29, 0.33, 9.2, 9.8, 10.2], "RPBE": [-0.48, 0.38, 8.6, 9.3, 9.8], "bonds_at_the_saddle": "Ru–Cl 3.02 Å", "log10_prefactor": 12.7}, {"step": "RuCl* → Ru* + Cl*", "rev-vdW-DF2": [-0.14, 0.43, 7.8, 8.6, 9.1], "r²SCAN+rVV10": [-0.18, 0.39, 8.2, 8.9, 9.4], "optB88-vdW": [-0.07, 0.47, 7.3, 8.2, 8.8], "RPBE": [0.21, 0.77, 4.1, 5.5, 6.5], "bonds_at_the_saddle": "Ru–Cl 2.69 Å", "log10_prefactor": 12.3}, {"step": "BCl* + Cl* → BCl2*", "times": "2/3", "rev-vdW-DF2": [1.06, 1.09, 0.8, 2.8, 4.2], "r²SCAN+rVV10": [1.08, 1.12, 0.5, 2.6, 4.0], "optB88-vdW": [1.07, 1.11, 0.6, 2.6, 4.1], "RPBE": [1.12, 1.19, -0.3, 1.9, 3.5], "bonds_at_the_saddle": "Cl–B 2.02 Å", "log10_prefactor": 12.4}, {"step": "CO* → CO(g)", "times": "3", "rev-vdW-DF2": [2.03, 2.03, -5.3, -1.7, 0.8], "r²SCAN+rVV10": [2.22, 2.22, -7.3, -3.4, -0.6], "optB88-vdW": [1.99, 1.99, -4.8, -1.3, 1.1], "RPBE": [1.65, 1.65, -1.2, 1.7, 3.7], "log10_prefactor": 16.2}, {"step": "Ru* → Ru(s)", "reaction_energy_eV": {"rev-vdW-DF2": -1.34, "r²SCAN+rVV10": -1.37, "optB88-vdW": -1.26, "RPBE": -1.24}}]}, {"dose": "B2H6", "sum": "1/3 B2H6(g) + 2/3 BCl2* + 4/3 Cl* → 2/3 BCl3(g) + H2(g) + 2/3 BCl*", "steps": [{"step": "BCl2* + Cl* → BCl3*", "times": "2/3", "rev-vdW-DF2": [0.96, 0.99, 2.3, 4.2, 5.5], "r²SCAN+rVV10": [1.03, 1.06, 1.6, 3.6, 4.9], "optB88-vdW": [0.93, 0.96, 2.7, 4.4, 5.7], "RPBE": [0.89, 0.93, 2.9, 4.6, 5.9], "bonds_at_the_saddle": "B–Cl 2.13 Å", "log10_prefactor": 12.8}, {"step": "BCl3* → BCl3(g)", "times": "2/3", "rev-vdW-DF2": [1.66, 1.66, -0.9, 2.0, 4.0], "r²SCAN+rVV10": [2.03, 2.03, -4.9, -1.3, 1.2], "optB88-vdW": [1.54, 1.54, 0.3, 3.0, 4.9], "RPBE": [0.31, 0.31, 13.0, 13.1, 13.1], "log10_prefactor": 16.6}, {"step": "B2H6(g) → 2 BH3*", "times": "1/3", "rev-vdW-DF2": [-3.96, 0.0, 5.2, 5.1, 5.1], "r²SCAN+rVV10": [-4.52, 0.0, 5.2, 5.1, 5.1], "optB88-vdW": [-3.59, 0.0, 5.2, 5.1, 5.1], "RPBE": [-2.8, 0.0, 5.2, 5.1, 5.1]}, {"step": "BH3* → BH2* + H*", "times": "2/3", "rev-vdW-DF2": [0.08, 0.31, 11.0, 11.5, 11.8], "r²SCAN+rVV10": [0.05, 0.28, 11.2, 11.7, 12.0], "optB88-vdW": [0.11, 0.32, 10.8, 11.3, 11.7], "RPBE": [0.12, 0.33, 10.7, 11.2, 11.6], "bonds_at_the_saddle": "B–H 2.18 Å", "log10_prefactor": 14.1}, {"step": "BH2* → BH* + H*", "times": "2/3", "rev-vdW-DF2": [-0.04, 0.19, 12.2, 12.5, 12.8], "r²SCAN+rVV10": [-0.01, 0.23, 11.8, 12.2, 12.5], "optB88-vdW": [-0.07, 0.14, 12.7, 12.9, 13.1], "RPBE": [-0.07, 0.12, 12.9, 13.1, 13.1], "bonds_at_the_saddle": "B–H 2.13 Å", "log10_prefactor": 14.2}, {"step": "BH* → B* + H*", "times": "2/3", "rev-vdW-DF2": [-0.09, 0.29, 10.3, 10.7, 11.1], "r²SCAN+rVV10": [-0.19, 0.2, 11.2, 11.5, 11.7], "optB88-vdW": [0.0, 0.36, 9.5, 10.1, 10.5], "RPBE": [0.02, 0.38, 9.3, 9.9, 10.4], "bonds_at_the_saddle": "B–H 1.97 Å", "log10_prefactor": 13.3}, {"step": "Cl* + B* → BCl*", "times": "2/3", "rev-vdW-DF2": [0.36, 0.97, 2.8, 4.5, 5.8], "r²SCAN+rVV10": [0.54, 1.07, 1.6, 3.6, 5.0], "optB88-vdW": [0.28, 0.95, 2.9, 4.6, 5.9], "RPBE": [0.01, 0.9, 3.5, 5.1, 6.3], "bonds_at_the_saddle": "B–Cl 2.20 Å", "log10_prefactor": 13.0}, {"step": "2 H* → H2*, with no saddle by assumption", "note": "Many starts of H2* fell apart as they relaxed on the learned potential PET-MAD, so the simulation lets it split and rejoin with no saddle, beside any path that has one. DFT didn't test that.", "reaction_energy_eV": {"rev-vdW-DF2": 0.71, "r²SCAN+rVV10": 0.77, "optB88-vdW": 0.67, "RPBE": 0.66}}, {"step": "H2* → H2(g)", "rev-vdW-DF2": [0.52, 0.52, 9.1, 9.9, 10.5], "r²SCAN+rVV10": [0.69, 0.69, 7.3, 8.5, 9.3], "optB88-vdW": [0.44, 0.44, 9.9, 10.6, 11.1], "RPBE": [0.28, 0.28, 11.6, 12.0, 12.3], "log10_prefactor": 14.5}]}]}, "competing_reactions": {"fastest_steps_of_each_reactant_and_ligand": {"RuCl2(CO)3*": [{"step": "RuCl2(CO)3* → RuCl(CO)3* + Cl*", "note": "In DFT further bonds parted beyond its top.", "rev-vdW-DF2": [-0.9, 0.03, 12.0, 12.1, 12.1], "r²SCAN+rVV10": [-1.03, 0.02, 12.1, 12.1, 12.1], "optB88-vdW": [-0.8, 0.03, 12.0, 12.0, 12.1], "RPBE": [-0.64, 0.01, 12.2, 12.2, 12.2], "bonds_at_the_saddle": "Ru–Cl 3.18 Å", "log10_prefactor": 12.3}, {"step": "RuCl2(CO)3* → RuCl2(CO)2* + CO*", "values": "as above"}, {"step": "RuCl2(CO)3* + BH2* → RuCl(CO)3* + BH2Cl*", "note": "Its top isn't a converged saddle, but is held where a learned potential's was.", "rev-vdW-DF2": [-0.44, 0.48, 7.0, 7.9, 8.5], "r²SCAN+rVV10": [-0.5, 0.47, 7.1, 8.0, 8.6], "optB88-vdW": [-0.36, 0.53, 6.5, 7.5, 8.2], "RPBE": [-0.34, 0.59, 5.8, 6.9, 7.7], "log10_prefactor": 12.1}, {"step": "RuCl2(CO)3* → RuCl2(CO)3(g)", "rev-vdW-DF2": [4.84, 4.84, -33.4, -24.5, -18.3], "r²SCAN+rVV10": [5.38, 5.38, -39.2, -29.3, -22.4], "optB88-vdW": [4.75, 4.75, -32.5, -23.7, -17.6], "RPBE": [2.7, 2.7, -10.6, -5.7, -2.3], "log10_prefactor": 18.0}], "BH3*": [{"step": "BH3* → BH2* + H*", "values": "as above"}, {"step": "BH3* + Cl* → BH2* + HCl*", "note": "Its lowest proposed path only rose, with no saddle, so the barrier is a lower bound for that path.", "rev-vdW-DF2": [2.08, 2.18, -7.4, -3.4, -0.6], "r²SCAN+rVV10": [2.24, 2.35, -9.3, -5.0, -1.9], "optB88-vdW": [2.03, 2.1, -6.6, -2.8, -0.1], "RPBE": [1.91, 1.91, -5.0, -1.4, 1.2], "log10_prefactor": 15.7}, {"step": "BH3* → BH3(g)", "rev-vdW-DF2": [3.0, 3.0, -15.0, -9.5, -5.6], "r²SCAN+rVV10": [3.34, 3.34, -18.6, -12.4, -8.1], "optB88-vdW": [2.76, 2.76, -12.5, -7.4, -3.8], "RPBE": [2.37, 2.37, -8.3, -3.9, -0.8], "log10_prefactor": 16.9}], "CO*": [{"step": "CO* → CO(g)", "values": "as above"}, {"step": "CO* → C* + O*", "rev-vdW-DF2": [-0.25, 2.03, -8.7, -5.1, -2.5], "r²SCAN+rVV10": [-0.44, 2.07, -9.1, -5.4, -2.8], "optB88-vdW": [-0.18, 2.13, -9.8, -5.9, -3.2], "RPBE": [0.21, 2.42, -12.9, -8.5, -5.4], "bonds_at_the_saddle": "C–O 1.77 Å", "log10_prefactor": 12.8}]}, "the_precursor_alone": {"about": "One dose and purge of the precursor on the clean face at 400 °C, in rev-vdW-DF2's simulation.", "gases_given_off_less_taken_up_per_nm2": {"CO(g)": 67, "RuCl2(CO)3(g)": -22, "Cl2(g)": 18, "[RuCl2(CO)3]2(g)": -0.29, "RuCl3(g)": 0.028}, "left_on_each_nm2": {"Cl*": 7.8}, "doubt": "For its gases to leave at 400 °C, the model's crowding has to weaken their binding: Cl2's by at least 2.9 eV. On a real face they may stay, or react in another way.", "one_of_its_routes": "RuCl2(CO)3(g) → Ru(s) + Cl2(g) + 3 CO(g)", "steps": [{"step": "RuCl2(CO)3(g) → RuCl2(CO)3*", "rev-vdW-DF2": [-4.84, 0.0, 1.3, 2.9, 3.6], "r²SCAN+rVV10": [-5.38, 0.0, 0.2, 2.0, 3.1], "optB88-vdW": [-4.75, 0.0, 0.9, 2.5, 3.5], "RPBE": [-2.7, 0.0, 3.7, 3.7, 3.6]}, {"step": "RuCl2(CO)3* → RuCl2(CO)2* + CO*", "values": "as above"}, {"step": "RuCl2(CO)2* → RuCl2(CO)* + CO*", "values": "as above"}, {"step": "RuCl2(CO)* → RuCl2* + CO*", "values": "as above"}, {"step": "RuCl2* → RuCl* + Cl*", "values": "as above"}, {"step": "RuCl* → Ru* + Cl*", "values": "as above"}, {"step": "CO* → CO(g)", "times": "3", "values": "as above"}, {"step": "2 Cl* → Cl2(g)", "note": "No minimum was found for Cl2*, whose pieces stand for it.", "rev-vdW-DF2": [5.22, 5.22, -38.9, -29.4, -22.7], "r²SCAN+rVV10": [5.78, 5.78, -44.9, -34.3, -26.9], "optB88-vdW": [5.14, 5.14, -38.1, -28.7, -22.1], "RPBE": [4.19, 4.19, -28.0, -20.4, -15.0], "log10_prefactor": 16.5}, {"step": "Ru* → Ru(s)", "values": "as above"}]}, "by_thermodynamics": {"about": "Each reactant's most favourable overall reaction by itself or with the film, whatever its rate, among the calculated solids and this network's gases, by rev-vdW-DF2's free energy at 300 °C.", "[RuCl2(CO)3]2": {"reaction": "[RuCl2(CO)3]2(g) → 2 Ru(s) + 3 C(s) + 3 CO2(g) + 2 Cl2(g)", "electronic energy, and free energy at 200, 300 and 400 °C with each gas at 1 bar, in eV": {"rev-vdW-DF2": [2.17, -0.09, -0.54, -0.97], "r²SCAN+rVV10": [2.83, 0.57, 0.13, -0.3], "optB88-vdW": [2.59, 0.33, -0.11, -0.54], "RPBE": [2.49, 0.23, -0.21, -0.65]}, "agreement": "The functionals disagree on the sign at 300 °C, where they differ by up to 0.67 eV, or 271% of its mean size."}, "B2H6": {"reaction": "2 Ru(s) + B2H6(g) → 2 RuB(s) + 3 H2(g)", "electronic energy, and free energy at 200, 300 and 400 °C with each gas at 1 bar, in eV": {"rev-vdW-DF2": [-1.41, -2.73, -2.93, -3.14], "r²SCAN+rVV10": [-1.36, -2.68, -2.88, -3.09], "optB88-vdW": [-1.14, -2.46, -2.66, -2.87], "RPBE": [-1.03, -2.35, -2.55, -2.76]}, "agreement": "The functionals agree on the sign at 300 °C, where they differ by up to 0.38 eV, or 14% of its mean size."}}, "decomposition_in_the_gas": {"method": "Single points in Gaussian bases in our DFT code, on PBE0-D3(BJ) structures, for the single steps that a search with the learned potential OrbMol-v2 found likeliest. Saddles have transition-state theory's rates, and bonds that break without one a ceiling, from rejoining at every collision. The rates are for 10 Pa of the vapour in 100 Pa of N2, and are forward ones alone, so less is lost where the products rejoin. Surfaces, chains and routes of several steps aren't counted, and can be far faster. Against 5 measured rates of silanes' and aluminium alkyls' eliminations at high pressure, the rates were off by a mean factor of 18.1 in ωB97M-V, 19.8 in PBE0-D3(BJ) and 86.0 in r²SCAN-D4. As free-energy barriers, in ωB97M-V, 8 differences between them of over 0.2 eV (0.68 on average) were 29% off, and 100% had the right sign. So ωB97M-V missed our pass mark (tenfold, with differences under 50% off and 85% right in sign). No transition metal's rate was checked, nor the slowing at low pressure. These rates aren't in the simulation.", "[RuCl2(CO)3]2": {"fastest_at_400_°C": "Ru2Cl4(CO)6 → Ru2Cl4(CO)5 + CO", "doubts": ["Some of these results are doubtful; see the notes after them."], "log10 of a ceiling on the calculated channels' forward rate per second at 200, 300 and 400 °C": {"ωB97M-V": [6.9, 6.8, 6.8], "PBE0-D3(BJ)": [6.9, 6.8, 6.4], "r²SCAN-D4": [6.8, 6.8, 6.2], "ωB97M(2)": [6.9, 6.8, 6.8], "CCSD(T)": [6.9, 6.8, 6.8]}, "note": "The rate also counts the bridged molecule's own channels, which fade as it splits, so it can fall with temperature.", "notes_on_the_results": {"doubts": ["The splitting of Ru2Cl4(CO)6 isn't counted as decomposition. In ωB97M-V, under 0.1% of the formula units in 10 Pa are single RuCl2(CO)3 at 100 °C, and 6.03% at 400 °C. The total lacks their reactions with each other, and the oligomers' own channels, but for a neutral ligand's loss."]}}, "B2H6": {"fastest_at_400_°C": "BH3 → BH + H2", "doubts": ["These are the rates of the route through single BH3 alone, and neither the vapour's rate nor a ceiling on it: at 300 °C it's mostly oligomers, which may decompose far faster by themselves.", "The splitting of B2H6 isn't counted as decomposition. In ωB97M-V, under 0.1% of the formula units in 10 Pa are single BH3 at 100 °C, and 12.3% at 400 °C. The total lacks their reactions with each other, and the oligomers' own channels."], "log10 of the calculated channels' forward rate per second at 200, 300 and 400 °C": {"ωB97M-V": [-31.9, -23.5, -17.6], "PBE0-D3(BJ)": [-34.6, -25.7, -19.4], "r²SCAN-D4": [-33.9, -25.1, -19.0], "ωB97M(2)": [-32.9, -24.3, -18.2], "CCSD(T)": [-30.6, -22.4, -16.6]}}}}, "simulated_growth": {"about": "Simulated every 25 °C. Growth is the metal's atoms a nm² in the last cycle, and counts from 0.15. It's unlimited, as in chemical vapour deposition, if it's over 30 or if a dose of the precursor by itself still deposits over a quarter as much after 200 to 1,900 s of it, on the shared steps, which lack any traps or routes that this cycle's add. That deposit may then still be changing, by tenfold or more. What one reactant deposits otherwise is named at about that share, and etching is a net loss of the metal. Such rates assume an endless supply of gas. Self-limited growth needn't be saturated, since the cycle may clear the residues that stop a reactant by itself. A window is where growth is self-limited, the metal's share of the deposit is within 9 at.% of the film's, the precursor doesn't go on depositing with its residues, and no foreign solid is named. One is named only if it's favoured at the end of every dose (in unlimited growth, of the precursor's), among the elements and the incomplete set of compounds, nearly all binary, that were calculated. The face also has to hold over one atom a nm² of each of its foreign elements, even if only in whole ligands, so a solid may be favoured within a window too. Of several, the one that gains most for each of its atoms is named, though another may be more stable. All four functionals put every checked deposition from a halide, a carbonyl or RuO4 too far uphill, by about half of its enthalpy's mean size, so a lack of growth, or etching, may be false even where they agree.", "doubt": "The precursor's carbon has no sink in the model's main runs, so any that stays shuts the face, and limits the growth by assumption. A lack of deposition by the precursor alone, or a window's upper end, is therefore no sign that it's stable. In the other limit, if its carbon can also become graphite with no barrier, which may be too easy, the precursor alone first goes on depositing at 300 °C in rev-vdW-DF2. Only bare C atoms and chains become graphite, so any other fragments can jam the face, and delay that by over 100 K. RuCl3 (which is assumed to be as volatile as RuI3) leaves as fast as its vapour pressure in the model allows at 425 to 475 °C in rev-vdW-DF2; 375 to 550 °C in r²SCAN+rVV10; 425 to 525 °C in optB88-vdW. That rate is an upper bound, and the pressure can be several powers of ten off, so any etching, onset or end of growth there is unsure. At 125 to 325 °C in rev-vdW-DF2; 175 to 375 °C in r²SCAN+rVV10; 125 to 325 °C in optB88-vdW; 75 to 375 °C in RPBE growth counts as unlimited only because it's over 30 atoms a nm². It may be saturated, since one layer of Si or B can reduce about 40.", "rev-vdW-DF2": {"°C": [100, 150, 200, 250, 300, 350, 400], "Ru in a cycle": [9.8, 32, 36, 38, 40, 43, 59], "Ru from the precursor alone, with no sink for its carbon": [0, 0, 0, 0.019, 0.3, 2.7, 18], "Ru from the precursor alone, if its residues can form solids, and its carbon graphite, with no barrier": [0, 0, 0, 0.019, 0.3, 2.7, 18], "C left in broken ligands by its first dose": [0, 0, 0, 0, 0, 0, 0]}, "r²SCAN+rVV10": {"outcomes": {"50 °C": "no growth of Ru, with solid Ru2B3 favoured", "100 to 125 °C": "self-limited growth, with solid B2O3 favoured", "150 °C": "self-limited growth", "175 to 650 °C": "unlimited growth"}, "°C": [100, 150, 200, 250, 300, 350, 400], "Ru in a cycle": [2.4, 22, 32, 36, 39, 41, 43], "Ru from the precursor alone, with no sink for its carbon": [0, 0, 0, 0, 0.011, 0.17, 1.4], "Ru from the precursor alone, if its residues can form solids, and its carbon graphite, with no barrier": [0, 0, 0, 0, 0.011, 0.17, 1.4], "still_changing_in_the_last_cycle": "50 °C", "C left in broken ligands by its first dose": [0, 0, 0, 0, 0, 0, 0], "at_50_°C_where_the_cycles_give_no_growth": {"left_on_each_nm2": {"BCl*": 23, "CO*": 11, "H*": 10, "BCl2*": 1.3}, "most_limiting_step": "The face is still slowly filling with Cl, of which the doses remove less than they bring."}}, "optB88-vdW": {"outcomes": {"50 to 75 °C": "self-limited growth, with solid RuB favoured", "100 °C": "self-limited growth", "125 to 650 °C": "unlimited growth"}, "°C": [100, 150, 200, 250, 300, 350, 400], "Ru in a cycle": [15, 35, 37, 39, 40, 42, 53], "Ru from the precursor alone, with no sink for its carbon": [0, 0, 0, 0.0072, 0.14, 1.5, 12], "Ru from the precursor alone, if its residues can form solids, and its carbon graphite, with no barrier": [0, 0, 0, 0.0072, 0.14, 1.5, 12], "C left in broken ligands by its first dose": [0, 0, 0, 0, 0, 0, 0]}, "RPBE": {"outcomes": {"50 °C": "self-limited growth, with solid RuB favoured", "75 to 650 °C": "unlimited growth"}, "°C": [100, 150, 200, 250, 300, 350, 400], "Ru in a cycle": [36, 36, 37, 39, 40, 40, 42], "Ru from the precursor alone, with no sink for its carbon": [0, 0, 0, 0, 0.038, 0.3, 1.9], "Ru from the precursor alone, if its residues can form solids, and its carbon graphite, with no barrier": [0, 0, 0, 0, 0.038, 0.3, 1.9], "C left in broken ligands by its first dose": [0, 0, 0, 0, 0, 0, 0]}, "rev-vdW-DF2, if every adsorbate crowds every other": {"50 to 100 °C": "no growth of Ru, with solid Ru2B3 favoured", "125 °C": "no growth of Ru, with solid RuB2 favoured", "150 °C": "no growth of Ru, with solid B favoured", "175 °C": "no growth of Ru, with solid Ru2B3 favoured", "200 °C": "no growth of Ru, with solid RuB2 favoured", "225 °C": "no growth of Ru, with solid Ru2B3 favoured", "250 to 275 °C": "no growth of Ru, with solid B favoured", "300 °C": "no growth of Ru, with solid RuB2 favoured", "325 °C": "no growth of Ru, with solid Ru2B3 favoured", "350 to 500 °C": "unlimited growth", "525 to 550 °C": "no growth of Ru, with solid RuB2 favoured", "575 to 650 °C": "no growth of Ru, with solid B favoured"}, "rev-vdW-DF2, if a metal atom can join or leave the film with one halogen, as at a kink": {"50 to 75 °C": "self-limited growth, with solid Ru2B3 favoured", "100 °C": "self-limited growth, with solid RuB favoured", "125 to 650 °C": "unlimited growth"}}, "one_simulated_cycle": {"about": "Cycle 12 of rev-vdW-DF2's simulation at 75 °C, on each nm². Only the largest amounts are given.", "doses": [{"dose": "[RuCl2(CO)3]2", "gases_given_off_less_taken_up": {"CO(g)": 6.0, "[RuCl2(CO)3]2(g)": -1.0, "BCl3(g)": 0.15, "H2(g)": 0.025}, "left_after_its_purge": {"BCl*": 20, "CO*": 10, "H*": 3.9, "BCl2*": 3.8, "Cl*": 1.0}}, {"dose": "B2H6", "gases_given_off_less_taken_up": {"H2(g)": 2.0, "BCl3(g)": 1.2, "B2H6(g)": -0.53, "BH3(g)": -0.27, "CO(g)": 0.066}, "left_after_its_purge": {"BCl*": 24, "CO*": 10, "H*": 4.0, "Cl*": 1.0, "BCl2*": 0.052}}]}, "simulated_window_up_to_400_°C": {"rev-vdW-DF2": "none", "r²SCAN+rVV10": "150 °C", "optB88-vdW": "100 °C", "RPBE": "none", "agreement": "The functionals disagree on whether there is one.", "rev-vdW-DF2, if every adsorbate crowds every other": "none", "rev-vdW-DF2, if a metal atom can join or leave the film with one halogen, as at a kink": "none", "what the precursor's own deposition leaves of each window if its carbon can also become graphite with no barrier": {"r²SCAN+rVV10": "150 °C", "optB88-vdW": "100 °C"}, "self-limited growth, without the window's other conditions": {"rev-vdW-DF2": "50 to 100 °C", "r²SCAN+rVV10": "75 to 150 °C", "optB88-vdW": "50 to 100 °C", "RPBE": "50 °C"}}}